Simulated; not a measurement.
{"formula": "BaY4Zn5", "space_group": "P4/mmm", "property": "relaxed structure and formation energy", "method": {"name": "r²SCAN", "program": "dft", "known_error": "On alloys and other crystals with few anions or none in our tests, it missed measured formation enthalpies by 0.05 eV per atom and volumes by 1.5% on average. Its competing phases and elements may have used any of our builds. Put on one zero, their energies agreed within 0.13 meV per atom in nine of ten, but about one magnetic run in fifty ended in another state."}, "notes": ["The hull is built from a list of measured and predicted phases of these elements, in the same method. Most of those were relaxed by a learned potential and then loosely by DFT, which in a few left the potential's cell as it was.", "In our tests the cohesive energies of 22 transition metals missed by 0.4 eV per atom on average, and a compound carries its elements' errors in proportion.", "The states at the Fermi level are averaged over about 0.1 eV.", "A label such as Y1 counts that element's sites, in the structure's order.", "The formation energy is relative to bcc Ba, hcp Y (ferromagnetic in r²SCAN, unlike the real metal; the moments lower that metal by about 40 meV per Y atom) and hcp Zn.", "Our list of phases has no other structure of this formula, so none was compared."], "structure": {"cell": {"a": 3.634, "c": 18.444}, "sites": [["Ba", "1a", 0, 0, 0], ["Y", "2g", 0, 0, 0.2151], ["Y", "2g", 0, 0, 0.4053], ["Zn", "1d", 0.5, 0.5, 0.5], ["Zn", "2h", 0.5, 0.5, 0.1301], ["Zn", "2h", 0.5, 0.5, 0.309]], "relaxed_in": "r²SCAN", "before_relaxation": {"source": "a guess, made by putting other elements into a structure that a learned potential had relaxed, and scaling its cell", "space_group": "P4/mmm", "cell": {"a": 3.67, "c": 18.368}, "sites": [["Ba", "1a", 0, 0, 0], ["Y", "2g", 0, 0, 0.2033], ["Y", "2g", 0, 0, 0.4009], ["Zn", "1d", 0.5, 0.5, 0.5], ["Zn", "2h", 0.5, 0.5, 0.1089], ["Zn", "2h", 0.5, 0.5, 0.3022]]}}, "values": {"formation_energy_eV_per_atom": -0.323, "energy_above_hull_meV_per_atom": 44, "cohesive_energy_eV_per_atom": 2.91, "band_gap_eV": 0.0, "states_at_fermi_level_per_eV_per_atom": 0.83, "unenhanced_sommerfeld_coefficient_mJ_per_K2_per_mol_of_atoms": 1.96, "density_g_per_cm3": 5.59, "volume_Å3_per_atom": 24.36, "magnetic_order": "none", "dimensions_of_bonding": 3, "is_polar": false, "nearest_neighbours_Å": {"Y–Zn": 3.01, "Ba–Zn": 3.52}, "neighbours": {"Ba": "8 Zn at 3.52 Å and 4 Ba at 3.63 Å", "Y1": "8 Zn (4 at 3.01 and 4 at 3.10 Å) and 5 Y (1 at 3.51 and 4 at 3.63 Å)", "Y2": "8 Zn (4 at 3.11 and 4 at 3.12 Å) and 6 Y (1 at 3.49, 1 at 3.51 and 4 at 3.63 Å)", "Zn1": "8 Y at 3.11 Å", "Zn2": "4 Y at 3.01 Å, 1 Zn at 3.30 Å and 4 Ba at 3.52 Å", "Zn3": "8 Y (4 at 3.10 and 4 at 3.12 Å) and 1 Zn at 3.30 Å"}, "shortest_distances_of_other_pairs_Å": {"Ba–Y": 3.97}, "lowest_mixture_of_other_formulas": [{"formula": "YZn", "space_group": "Pm-3m", "share_of_atoms": 0.6, "formation_energy_eV_per_atom": -0.385, "structure_is_from": "the Materials Project"}, {"formula": "YZn2", "space_group": "Imma", "share_of_atoms": 0.3, "formation_energy_eV_per_atom": -0.453, "structure_is_by_analogy": true}, {"formula": "Ba", "share_of_atoms": 0.1}], "energy_above_that_mixture_meV_per_atom": 44}, "notes_on_the_results": {"notes": ["DFT reaches this structure both by itself and after a learned potential has taken the relaxation's first steps. No distortion of lower symmetry was looked for, except any that an order of spins or orbitals brings, so the crystal may be unstable against one.", "No lower state came from starting with parallel or opposed spins."]}, "run_times": {"relaxation_and_ground_state": ["The learned potential PET-MAD, first guess at the structure, which DFT may not use (10 atoms): 13 s on 4 vCPUs (AMD EPYC).", "r²SCAN single point, 17 runs: from 8 s (10 atoms, 128 k-points, light settings) to 31 s (10 atoms, 128 k-points, spin-polarised, light settings) on 4 vCPUs, summing to 6.2 min.", "r²SCAN relaxation (10 atoms, 162 k-points, 4 steps): 11 s on 16 vCPUs (AMD EPYC).", "r²SCAN relaxation, 2 runs (10 atoms, 64 k-points, spin-polarised, 5 steps): 24 to 28 s each on 4 vCPUs (Intel Xeon).", "r²SCAN single point with band energies (10 atoms, 256 k-points, bands at 124 k-points): 10 s on 16 vCPUs (AMD EPYC).", "Together these used 35 vCPU-minutes."]}}